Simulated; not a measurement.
{"formula": "Cu2C3N3H5I2", "space_group": "P-1", "property": "band gap", "method": {"name": "HSE06, without phonons or spin–orbit coupling, but for the values that name the coupling", "program": "dft", "known_error": "In our tests on 80 compounds of Cu or Ag, HSE06 missed the measured gap by 0.35 eV on average, and was usually too narrow."}, "notes": ["HSE06's band edges were sought on its k-mesh, at points where the ground state's bands lie at or near their edges, and where its own levels pointed to a narrower gap. So a place that symmetry doesn't fix is usually taken from those bands, and is only rough.", "The change that spin–orbit coupling makes to the gap is from HSE06 made self-consistent with it.", "Coordinates of k are in the reciprocal axes of the conventional cell.", "The remaining notes are on the crystal's structure and ground state.", "r²SCAN binds monovalent Cu in halides too weakly against divalent Cu and the metal, by 0.3 to 0.5 eV for each Cu atom in our tests against measurement. So it makes the real CuCl, CuBr and CuI unstable, and halides with less Cu too stable."], "values": {"band_gap_eV": 3.31, "gap_type": "indirect", "valence_top_at": "zone-boundary point k = (0, 0.5, −0.5)", "conduction_bottom_at": "near k = (−0.32, 0.11, 0.34)", "least_direct_gap_eV": 3.37, "least_direct_gap_at": "near k = (0, −0.36, 0.21)", "band_gap_with_spin_orbit_eV": 3.23, "least_direct_gap_with_spin_orbit_eV": 3.28}, "structure": {"cell": {"a": 7.745, "b": 8.319, "c": 8.13, "alpha": 115.98, "beta": 97.9, "gamma": 105.73}, "sites": [["Cu", "2i", 0.0944, -0.0126, 0.1316], ["Cu", "2i", 0.3445, 0.0102, 0.9377], ["C", "2i", -0.0006, 0.3454, 0.6275], ["C", "2i", 0.1684, 0.7255, 0.51], ["C", "2i", 0.2902, 0.2656, 0.61], ["N", "2i", 0.0003, 0.1157, 0.3545], ["N", "2i", 0.0986, 0.2434, 0.5375], ["N", "2i", 0.1627, 0.8647, 0.6746], ["H", "2i", 0.0544, 0.4562, 0.7764], ["H", "2i", 0.2899, 0.6868, 0.5001], ["H", "2i", 0.3005, 0.1243, 0.5468], ["H", "2i", 0.3257, 0.3306, 0.765], ["H", "2i", 0.3843, 0.3577, 0.5711], ["I", "2i", 0.2331, 0.3052, 0.1072], ["I", "2i", 0.3428, 0.8327, 0.1316]], "relaxed_in": "r²SCAN+rVV10", "starting_structure": "a measured one from the Crystallography Open Database"}, "ground_state": {"method": "r²SCAN+rVV10", "program": "dft", "energy_above_hull_meV_per_atom": 226, "band_gap_eV": 2.17, "band_gap_with_spin_orbit_eV": 2.14, "magnetic_order": "none"}, "run_times": {"this_property": ["HSE06 single point with band energies (30 atoms, 3×3×3 k-mesh, bands at 9 k-points): 45 s on 32 vCPUs (AMD EPYC).", "HSE06 single point with band energies (30 atoms, 8 k-points, bands at 3 k-points): 38 s on 16 vCPUs (AMD EPYC).", "HSE06+SOC single point with band energies (30 atoms, 8 k-points, bands at 3 k-points): 2.1 min on 32 vCPUs (AMD EPYC).", "Together these used 1.7 vCPU-hours."]}}